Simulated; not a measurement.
{"formula": "K2Na2Nd4Nb2O13", "space_group": "C2/c", "property": "orbital make-up of the electronic states", "method": {"name": "r²SCAN, with Löwdin's projections of the states", "program": "our DFT code", "known_error": "In our tests on 61 crystals, our DFT code and VASP agreed within 0.05 eV on a centre and 1 point on a share nine times in ten, but another choice of orbitals often changes a share by 10 to 60% of itself, and typically moves a centre by 0.1 eV, or by 0.3 for an early metal's d and 0.7 for a metal's p."}, "notes": ["Our DFT code projects the states on free atoms' orbitals, made orthogonal by Löwdin's method, and our own script averages over energy, so counts and shares are approximate.", "A shell's centre is the mean energy of the middle 80% of its filled states, over all its element's atoms, and its marks are the means around their 10% and 90% points. Its count includes its share of the bonds, so a formally empty shell has one too.", "What a shell has below the lowest energy that is counted, as in the 2s bands of N, O and F, is left out, so its count can be short.", "Energies are from the valence-band top, and states are counted down to −12 eV, or −17 for K 3p. A shell may have gaps between its marks, so its centre is a mean and needn't be a level. Weight in a distant band can pull a mark far out, and the centre too.", "The shares of the highest filled and the lowest empty state are means over any states that are degenerate with them. Those within 0.3 eV can differ, since a flatter band nearby can outweigh that state.", "The rest of the states lies in shells that aren't named, such as most elements' outer s, or in no orbital, as between the atoms. Most metals' empty p shells aren't projected on, so their neighbours' counts and shares take in part of that weight.", "The d shell of Nd is wide enough to take in part of the neighbours' states, so its weight in the filled states can be too high.", "The remaining notes are on the crystal's structure and ground state.", "Nd is calculated as trivalent, with its 4f electrons held in the core, so their moment and levels are left out. Its PAW file is pslibrary's, regenerated with an added f projector that was set by agreement with VASP.", "The gap in r²SCAN is usually too narrow, but the 4f levels that are left out, above all Pr's and Tb's, can really lie inside a wide gap, and make the real one narrower still."], "structure": {"cell": {"a": 24.373, "b": 5.736, "c": 11.352, "beta": 116.68}, "sites": [["K", "8f", 0.2492, 0.0502, 0.1327], ["Na", "8f", 0.1595, 0.465, 0.5245], ["Nd", "8f", 0.0641, 0.0451, 0.951], ["Nd", "8f", 0.0642, 0.4631, 0.6744], ["Nb", "8f", 0.1531, 0.0322, 0.2847], ["O", "4e", 0, 0.7417, 0.25], ["O", "8f", 0.0012, 0.2516, 0.4756], ["O", "8f", 0.105, 0.2291, 0.3435], ["O", "8f", 0.1327, 0.1922, 0.6419], ["O", "8f", 0.1341, 0.2682, 0.1427], ["O", "8f", 0.1368, 0.2243, 0.8779], ["O", "8f", 0.2366, 0.0619, 0.3772]], "relaxed_in": "r²SCAN", "starting_structure": "a measured one from the Crystallography Open Database"}, "values": {"filled_shells": {"K 3p": {"electrons_per_atom": 6.0, "centre_eV": -12.44, "lower_mark_eV": -12.5, "upper_mark_eV": -12.3}, "Nd 5d": {"electrons_per_atom": 1.2, "centre_eV": -2.04, "lower_mark_eV": -3.4, "upper_mark_eV": -0.8}, "Nb 4d": {"electrons_per_atom": 2.6, "centre_eV": -3.33, "lower_mark_eV": -3.6, "upper_mark_eV": -2.6}, "O 2p": {"electrons_per_atom": 4.9, "centre_eV": -1.69, "lower_mark_eV": -3.4, "upper_mark_eV": -0.4}}, "shares_within_0.3_eV_of_the_valence_band_top_percent": {"O 2p": 94, "Nd 5d": 2, "the rest": 3}, "shares_within_0.3_eV_of_the_conduction_band_bottom_percent": {"Nb 4d": 64, "O 2p": 20, "Nd 5d": 9, "the rest": 7}, "shares_of_the_highest_filled_state_percent": {"O 2p": 95, "Nd 5d": 2, "the rest": 3}, "shares_of_the_lowest_empty_state_percent": {"Nb 4d": 66, "O 2p": 17, "Nd 5d": 8, "the rest": 9}}, "ground_state": {"method": "r²SCAN", "program": "our DFT code", "energy_above_hull_meV_per_atom": 0, "magnetic_order_without_4f_moments": "none"}, "notes_on_the_results": {"notes": ["The highest energy at which K 3p holds most of the states is −12.31 eV, and the next band begins 8.55 eV above that."]}, "run_times": {"this_property": ["Our DFT code, r²SCAN single point with density of states (46 atoms, 75 k-points, 600-point k-mesh for the density of states): 9.4 min on 16 vCPUs (AMD EPYC)."]}}